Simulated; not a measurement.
{"formula": "Ba4PdO", "space_group": "Cmcm", "property": "Bader charges", "method": {"name": "r²SCAN, with Bader's analysis of the density", "program": "our DFT code", "known_error": "In our tests on over 100 crystals, our DFT code's and VASP's mean charges of an element differed by 0.01 e in the median, and by about 0.3 e at most, in perchlorates, where our DFT code's match a calculation with all the electrons."}, "notes": ["Sites are numbered by element in the order of the structure's list, and are given only where an element's atoms differ by 0.05 e or more.", "A Bader charge is not an oxidation state: in a salt it's usually smaller, and in an alloy it also counts how the atoms share the space.", "Our own script averages the atoms' charges, and gives any maximum of the density on a bond between two like atoms of a non-metal or metalloid to those atoms.", "Electrons between the atoms, as in an electride, count as an atom's unless the density has a maximum there."], "values": {"mean_charges_e": {"Ba": 0.78, "Pd": -1.63, "O": -1.49}, "charges_of_unlike_sites_e": {"Ba1": 0.91, "Ba2": 0.65}, "mean_basin_volumes_Å3": {"Ba": 51.6, "Pd": 47.9, "O": 20.5}}, "structure": {"cell": {"a": 10.656, "b": 10.743, "c": 9.603}, "sites": [["Ba", "8f", 0, 0.1998, 0.0362], ["Ba", "8g", 0.1959, 0.4702, 0.25], ["Pd", "4c", 0, 0.973, 0.25], ["O", "4c", 0, 0.3443, 0.25]], "relaxed_in": "r²SCAN", "starting_structure": "a calculated one from the Alexandria database"}, "ground_state": {"method": "r²SCAN", "program": "our DFT code", "energy_above_hull_meV_per_atom": 67, "magnetic_order": "none"}, "run_times": {"this_property": ["Our DFT code, r²SCAN single point with Bader charges (12 atoms, 192 k-points): 19 s on 16 vCPUs (AMD EPYC)."]}}